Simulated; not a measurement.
{"formula": "LaRu4P12", "space_group": "Im-3", "property": "Bader charges", "method": {"name": "r²SCAN, with Bader's analysis of the density", "program": "our DFT code", "known_error": "In our tests on over 100 crystals, our DFT code's and VASP's mean charges of an element differed by 0.01 e in the median, and by about 0.3 e at most, in perchlorates, where our DFT code's match a calculation with all the electrons."}, "notes": ["A Bader charge is not an oxidation state: in a salt it's usually smaller, and in an alloy it also counts how the atoms share the space.", "Our own script averages the atoms' charges, and gives any maximum of the density on a bond between two like atoms of a non-metal or metalloid to those atoms.", "Electrons between the atoms, as in an electride, count as an atom's unless the density has a maximum there."], "values": {"mean_charges_e": {"La": 1.71, "Ru": 0.06, "P": -0.16}, "mean_basin_volumes_Å3": {"La": 19.1, "Ru": 15.0, "P": 15.4}}, "structure": {"cell": {"a": 8.085}, "sites": [["La", "2a", 0, 0, 0], ["Ru", "8c", 0.25, 0.25, 0.25], ["P", "24g", 0, 0.1439, 0.3583]], "relaxed_in": "r²SCAN", "starting_structure": "a calculated one from the Materials Project"}, "ground_state": {"method": "r²SCAN", "program": "our DFT code", "energy_above_hull_meV_per_atom": 0, "magnetic_order": "none"}, "run_times": {"this_property": ["Our DFT code, r²SCAN single point with Bader charges (17 atoms, 7×7×7 k-mesh): 13 s on 4 vCPUs (AMD EPYC)."]}}